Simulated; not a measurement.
{"fragment": "CH3N(C)CH2C(CH)O", "formula": "C5H6NO", "face": "Ni(111)", "about": "Part of a network of reactions for the thermal atomic layer deposition of Ni on itself. The slab was cut from the crystal at rev-vdW-DF2's lattice (a = 3.497 Å), and is 6.1 Å thick, with its lowest 50% of atoms held. It's a magnet in rev-vdW-DF2, with up to 0.7 μB on an atom, and the learned potentials that proposed its structures take no spin. In rev-vdW-DF2's tests of this slab with Cl, CO and an adatom, a finer k-mesh than the energies' moved an energy of adsorption by up to 0.01 eV (0.8%), a wider cell (where the site was the same) by 0.007 eV (0.4%), and more held layers by 0.01 eV (0.6%), where the percentages are of those energies' mean size. r²SCAN+rVV10 makes the clean slab a stronger magnet than rev-vdW-DF2 does (0.81 μB an atom against 0.65), and can stand apart on it: counted from CH₄ and H₂, it puts a C atom 0.48 eV higher, against at most 0.13 on the pure metals without spin.", "method": "Plane-wave PAW DFT. rev-vdW-DF2 made the structures and vibrations, from starts that learned potentials proposed, and r²SCAN+rVV10, optB88-vdW and RPBE are single points on those structures. optB88-vdW is close kin to rev-vdW-DF2, so their agreement shows little, and RPBE has no dispersion, so it binds large fragments too weakly. A star marks what is adsorbed. Each fragment is alone in its cell on a clean face, where a film that grows is crowded and rough. Energies are electronic, with no zero-point energy unless they say so. The slab is Ni64, with its lowest 32 atoms held, in a cell of 0.85 nm² by 25 Å, with a dipole correction. Its k-mesh is 2×2 shifted for structures and 3×3 shifted for energies, which are extrapolated from a Gaussian smearing of 0.2 eV. Each energy had a search for lower electronic states. rev-vdW-DF2's also tested for a magnet, and the other methods have spin only where it found one. Free molecules and solids were relaxed in rev-vdW-DF2 too, in cells and meshes of their own, and each method has one cutoff for them and the slab. Atoms count as bonded within 1.22 times the sum of their covalent radii plus 0.1 Å, and hollows of different stacking aren't told apart. Wavenumbers are with the slab held still, so by the reduced mass the stretch of a bond to one of its atoms is too low, by up to about half where that atom is much the lighter.", "search": "The learned potential PET-MAD relaxed 112 starts, which were made by docking it at random sites. It then tried 96 changes to the lowest. Another learned potential relaxed 144 more starts. DFT relaxed 5 of the proposed structures.", "known_errors": ["Against 9 binding energies of H, O and small molecules on Ru, Rh and Ir, derived from measurements, the mean absolute error was 0.33 eV (29% of the mean size) in rev-vdW-DF2, 0.49 (43%) in r²SCAN+rVV10, 0.33 (29%) in optB88-vdW and 0.29 (25%) in RPBE. In rev-vdW-DF2, all of them were too strong. RPBE's error is mostly that of NH₃ and two alkanes, which it binds too weakly or not at all. In rev-vdW-DF2, 7 differences between them of over 0.2 eV (0.61 on average) were 25% off, and 100% had the right sign. So rev-vdW-DF2 missed our pass mark (0.2 eV and 25%, with differences under 50% off and 85% right in sign). Trends between faces are barely tested. No measured case had a halogen, a precursor or a large ligand, or was on Mo or a compound.", "A random 75 early fragments were searched again, about three times as hard and from another seed. In rev-vdW-DF2 that found a state over 0.1 eV lower (3% of a mean formation energy) in 6 of them, by at most 0.8 eV. The larger ones among them had had about 50 to 65 starts on PET-MAD, where later ones have 112."], "first_starts_that_became_something_else_on_PET-MAD": {"cyclo[C(O)CH2N(CH3)CCH]*": 5, "cyclo[C(CH)CH2N(CH3)CO]*": 4, "CH3N(C)CH2CCH* + O*": 1, "CH3N(C)CH2CHCO*": 1, "others": 3}, "formation_energy_eV": {"reaction": "5 CH4(g) + NH3(g) + H2O(g) → CH3N(C)CH2C(CH)O* + 9.5 H2(g)", "rev-vdW-DF2": 5.49, "r²SCAN+rVV10": 6.19, "optB88-vdW": 5.48, "RPBE": 8.09, "range": "2.61 eV, 41% of their mean size (0.71 eV without RPBE)", "signs": "agree"}, "in_rev-vdW-DF2": {"bonded": "C to 3 Ni (×2); C to 1 Ni; O to 1 Ni", "bonds_to_the_slab_Å": {"C1–Ni(s)": [1.83, 1.88, 1.92], "C10–Ni(s)": [2.09], "C11–Ni(s)": [1.93, 1.97, 2.1], "O13–Ni(s)": [1.91]}, "own_bonds_Å": {"C1–N2": 1.34, "N2–C3": 1.47, "N2–C7": 1.48, "C7–C10": 1.54, "C10–C11": 1.45, "C10–O13": 1.31}, "bader_charge_e": -0.94, "bader_charges_e": {"C1": 0.1, "N2": -1.07, "C3": 0.33, "C7": 0.32, "C10": 0.62, "C11": -0.4, "O13": -1.05}, "work_function_eV": {"clean": 5.33, "with_it": 4.12}, "d_band_centre_of_the_bonded_atoms_when_clean_eV": -1.46, "moment_of_the_cell_μB": {"clean": 41.45, "with_it": 39.05}, "largest_move_of_a_slab_atom_Å": 0.19, "wavenumbers_cm-1": "78 124 135 159 209 262 265 283 327 386 415 454 476 548 588 652 662 814 855 931 979 1046 1084 1133 1164 1208 1228 1308 1351 1394 1426 1428 1458 2760 2930 2944 2995 2998 3044", "poses_and_their_eV_above_it_on_the_structures_mesh": [["C to 3 Ni (×2); C to 1 Ni; O to 1 Ni", 0.0], ["C to 3 Ni (×2); C to 1 Ni; O to 1 Ni", 0.02], ["C to 3 Ni (×2); C to 1 Ni; O to 1 Ni", 0.06], ["C to 3 Ni (×2); C to 1 Ni; O to 2 Ni", 0.08]], "structure_Å": "C1 0.00 0.00 1.27; N2 -0.23 0.42 2.52; C3 -1.11 -0.32 3.42; H4 -2.10 0.16 3.46; H5 -0.67 -0.36 4.43; H6 -1.22 -1.34 3.03; C7 0.07 1.83 2.88; H8 1.15 2.02 2.78; H9 -0.23 1.98 3.92; C10 -0.73 2.79 1.97; C11 -0.18 4.03 1.44; H12 0.67 4.45 2.03; O13 -2.00 2.49 1.88; Ni(s) -0.06 -1.54 0.19; Ni(s) -1.32 0.54 -0.01; Ni(s) 1.21 0.59 0.03; Ni(s) -0.03 2.69 0.00; Ni(s) -1.28 4.90 0.11; Ni(s) 1.19 4.85 0.07; Ni(s) -2.58 2.71 0.08"}, "run_times": ["a search for a fragment's poses with the learned potential PET-MAD (77 atoms): 970 s on 16 vCPUs (AMD EPYC).", "relaxations with a learned potential, and not DFT (77 atoms): 19 s on one shared H100.", "rev-vdW-DF2 relaxation of a slab, 6 runs (64 to 77 atoms): 78 to 900 s each on 16 vCPUs (AMD EPYC, Intel Xeon).", "rev-vdW-DF2 single point on a slab, with a search for lower electronic states, 3 runs (64 to 77 atoms): 123 to 328 s each on 16 vCPUs (AMD EPYC, Intel Xeon).", "r²SCAN+rVV10 single point on a slab, with a search for lower electronic states, 2 runs (64 to 77 atoms): 859 to 1,502 s each on 16 vCPUs (AMD EPYC, Intel Xeon).", "optB88-vdW single point on a slab, with a search for lower electronic states, 2 runs (64 to 77 atoms): 297 to 463 s each on 16 vCPUs (Intel Xeon).", "RPBE single point on a slab, with a search for lower electronic states, 2 runs (64 to 77 atoms): 135 to 187 s each on 16 vCPUs (AMD EPYC, Intel Xeon).", "rev-vdW-DF2 force constants of an adsorbate by finite differences in the DFT code, 3 runs (77 atoms): 539 to 973 s each on 16 vCPUs (AMD EPYC, Intel Xeon)."]}